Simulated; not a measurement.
{"title": "Dissociative adsorption, on bare InP(110): H₂O dissociates at a bond to H", "sort": "dissociative adsorption", "process": "Steps of this sort occur in chemical vapour and atomic layer deposition. These molecules and this surface are one of many combinations that were calculated for comparison, and need not be a working process.", "equation": "H₂O → OH* + H*", "notation": "A star marks what is bound to the surface.", "surface": "bare InP(110)", "molecules": ["H₂O, water"], "series": [{"series": "on several surfaces: H₂O dissociates at a bond to H", "what_changes": "the surface", "here": "bare InP(110)"}, {"series": "on bare InP(110): HY dissociates at a bond to H", "what_changes": "the molecule HY", "here": "H₂O"}], "method": {"slab": "The slab was cut from the bulk crystal, with 5 atomic layers and a bare, relaxed back. The lowest 2 are held. The cell has r²SCAN+rVV10's own lattice constants. For this record DFT relaxed all but the 24 held atoms of the slab's 60 (In₃₀P₃₀), in a periodic cell of 12.49 by 11.77 Å at 90° (1.47 nm²) that is 25 Å high.", "dft": "Plane-wave PAW DFT in our DFT code, with a cutoff of 540 eV (around which the plane waves fade out), a 2×2 mesh of k-points shifted from Γ by 0.5 and 0.5 of a step, Gaussian smearing of 0.01 eV and a dipole correction. Each gas is one molecule in a box, at the same cutoff. Structures were converged on r²SCAN+rVV10's own forces, to 0.03 eV/Å unless a doubt says otherwise, by our optimiser, in which a learned potential only chooses the next point. Each energy is then a single point with a search for lower electronic states, magnetic ones included. The values in HSE06-D3(BJ), rev-vdW-DF2, RPBE and ωB97M-V are such single points on r²SCAN+rVV10's structures, and not those methods' own minima or saddles. RPBE has no dispersion term, so can put a state that dispersion binds, as it does a large adsorbed molecule, far too high.", "search": "Paths were searched with the potential PET-MAD (PET-MAD-S 1.6, learned from r²SCAN without spin), with D3(BJ) added. From 2 choices of reacting atoms it relaxed 199 poses with the bonds half made, tried to climb from 11 of them to saddles, and drove the bonds from 20 other starts, and found 31 paths, repeats included. The choices were of these sorts: with the molecule's H brought to a P atom bonded to three In, and its O to an In atom bonded to three P, across the bond between those; with the molecule's H brought to a P atom bonded to four In, and its O to an In atom bonded to three P, across the bond between those. A second learned potential made 129 further searches for saddles and relaxed 200 poses of the adsorbed gas. The path that is given began as the second potential's proposal. 5 of the lowest paths were then tried in DFT. The record gives one that runs downhill from the gas if there is one, and otherwise the lowest, preferring those without side reactions. Each saddle has a negative curvature in DFT, and was followed down on both sides. A lower path, or another reaction altogether, may exist. Any barrier between the gas and the path's start wasn't searched for in DFT.", "zero_point_terms": "They are harmonic, from the vibrations of 9 atoms at and around the reacting bonds, with all the others held. Each is for r²SCAN+rVV10's own states, and needn't suit a method whose value is between others.", "warnings": "The optimiser's points go through the program's interface for dynamics, which can warn of a trajectory's energy whenever the search jumps to an unrelated structure. A real change of electronic state at a given structure shows against its single point, and is then listed as a doubt."}, "known_errors": ["This sort of step missed our check against measurements. Against 2 measured activation energies of water's and methanol's sticking on Si(001), with zero-point terms added, r²SCAN+rVV10 was off by 0.45 eV on average (123% of their mean size), and too low in each. On the same structures the error was 0.27 eV (74%) in HSE06-D3(BJ), 0.33 eV (92%) in rev-vdW-DF2, 0.15 eV (40%) in RPBE. An apparent activation energy of sticking is only a rough measure of the saddle's energy from the gas. No precursor was checked.", "In 97 random steps of this kind, searched with one potential, a second search with twice the tries found a path more than 0.1 eV lower, or one with no barrier, in 16, where barriers averaged 0.9 eV. Three slower ones hadn't ended, and neither search can find a mechanism that wasn't among its routes.", "On our structures, mostly of non-metals, VASP's single points repeated 133 of r²SCAN+rVV10's barriers to 0.008 eV on average (1% of their mean size), and 159 reaction energies to 0.012 eV (1%). A finer k-mesh moved such values by under 0.01 eV on average (under 1%), and by 0.17 eV at most.", "Energies are electronic ones, extrapolated to no smearing, with no zero-point, thermal or entropy terms and no spin–orbit coupling. They hold for this slab and coverage, and the slab's size wasn't varied for this case."], "reacting_bonds": {"site_and_mechanism": "with the molecule's H brought to a P atom bonded to three In, and its O to an In atom bonded to three P, across the bond between those", "bonds_to_form": ["H62–P60", "O61–In50"], "bonds_to_break": ["H62–O61"], "bonds_free_to_break_or_stay": ["P60–In50"]}, "outcome": "Two saddles were found on the path.", "values": [{"quantity": "barrier"}, {"quantity": "saddle's energy from the gas"}, {"quantity": "reverse barrier"}, {"quantity": "adsorption energy", "definition": "The energy of the path's start less that of the reactants apart. It's negative where the gas binds, before it reacts. Only places near the reacting sites were searched.", "eV": {"r²SCAN+rVV10": -0.99, "HSE06-D3(BJ)": -0.92, "rev-vdW-DF2": -0.84, "RPBE": -0.49, "ωB97M-V": -0.94}, "agreement": "The slab's 4 methods with dispersion agree on the sign, and span 0.15 eV, or 15% of r²SCAN+rVV10's value. RPBE, without dispersion, has the same sign as r²SCAN+rVV10.", "zero_point_term_to_add_eV": {"r²SCAN+rVV10": 0.09}}, {"quantity": "reaction energy", "definition": "The energy of the path's end less that of the reactants apart. It's negative where the step releases energy. The product is the minimum in which this path ends, and may not be the lowest.", "eV": {"r²SCAN+rVV10": 0.33, "HSE06-D3(BJ)": 0.61, "rev-vdW-DF2": 0.37, "RPBE": 0.8, "ωB97M-V": 0.46}, "agreement": "The slab's 4 methods with dispersion agree on the sign, and span 0.28 eV, or 85% of r²SCAN+rVV10's value. RPBE, without dispersion, has the same sign as r²SCAN+rVV10.", "zero_point_term_to_add_eV": {"r²SCAN+rVV10": -0.01}}, {"quantity": "reaction energy to the lowest product found", "definition": "The same equation's energy, to the lowest product of a separate search over sites and conformers, which a learned potential proposed and DFT relaxed. No path to that product was calculated. This case's series take this value. Its route or site, before it relaxed: with the molecule's H brought to a P atom bonded to three In, and its O to an In atom bonded to three P, across the bond between those. In it In50 is bonded to O61, P56, P44 and P60; P60 is bonded to H62, In54, In37 and In50; O61 is bonded to H63 and In50; H62 is bonded to P60.", "eV": {"r²SCAN+rVV10": -0.48, "HSE06-D3(BJ)": -0.4, "rev-vdW-DF2": -0.36, "RPBE": -0.06, "ωB97M-V": -0.46}, "agreement": "The slab's 4 methods with dispersion agree on the sign, and span 0.12 eV, or 25% of r²SCAN+rVV10's value. RPBE, without dispersion, has the same sign as r²SCAN+rVV10."}], "states": {"about": "All of these are r²SCAN+rVV10's, unless a key names another method. An atom's number is its place in the cell, and a bonded neighbour is any atom within about 1.3 times the sum of the covalent radii, which at a saddle can be a mere contact. Energies count from the surface before the step, with any arriving gas far away. An imaginary wavenumber is from DFT's curvature along a direction that the optimiser's model gave, so its size is a lower limit. Stiff vibrations are the harmonic ones above 1300 cm⁻¹, of the atoms around the reacting bonds alone. A slab's gap and edges are those of the whole thin slab at its k-points, surface states and underside included, so they aren't the material's own. Those points omit Γ, so they can overstate even the slab's gap, and serve only to compare states. Where a molecule has no bound empty level, its LUMO is a state of its box. The dipole is the whole cell's, and is positive where its positive end is on top.", "in_order": [{"state": "the surface before the step", "is": "a minimum", "lengths_Å": {"P60–In50": 2.51}, "bonded_neighbours_Å": {"In50": "P60 2.51, P56 2.51, P44 2.52", "P60": "In50 2.51, In54 2.51, In37 2.57"}, "bader_charges_e": {"In50": 0.87, "P60": -0.82}, "gap_eV": {"r²SCAN+rVV10": 1.87, "HSE06-D3(BJ)": 2.25}, "band_edges_from_the_vacuum_eV": {"r²SCAN+rVV10": {"highest_filled": -5.66, "lowest_empty": -3.79}, "HSE06-D3(BJ)": {"highest_filled": -5.86, "lowest_empty": -3.61}}, "dipole_e_Å": 0.0}, {"state": "the arriving gas", "is": "a molecule of H₂O", "lengths_Å": {"H62–O61": 0.96}, "stiff_vibrations_per_cm": [1642, 3811, 3913], "bonded_neighbours_Å": {"O61": "H62 0.96, H63 0.96", "H62": "O61 0.96"}, "bader_charges_e": {"O61": -1.13, "H62": 0.57}, "homo_lumo_gap_eV": {"r²SCAN+rVV10": 7.22, "HSE06-D3(BJ)": 7.97}}, {"state": "the path's start", "is": "a minimum", "energy_eV": -0.99, "lengths_Å": {"H62–P60": 2.62, "O61–In50": 4.3, "H62–O61": 0.98, "P60–In50": 2.51}, "stiff_vibrations_per_cm": [1641, 3521, 3569], "bonded_neighbours_Å": {"In50": "P44 2.51, P56 2.51, P60 2.51", "P60": "In50 2.51, In54 2.52, In37 2.58", "O61": "H63 0.98, H62 0.98, In49 2.35", "H62": "O61 0.98"}, "bader_charges_e": {"In50": 0.88, "P60": -0.9, "O61": -1.2, "H62": 0.6, "sum over the atoms from the gas": -0.01}, "gap_eV": {"r²SCAN+rVV10": 1.89, "HSE06-D3(BJ)": 2.27}, "dipole_e_Å": 0.05, "other_bonds_since_the_reactants": "In49–O61 formed"}, {"state": "saddle 1", "is": "a saddle", "energy_eV": -0.1, "lengths_Å": {"H62–P60": 1.54, "O61–In50": 4.24, "H62–O61": 1.57, "P60–In50": 2.53}, "angles_deg": {"O61–H62–P60": 161, "In50–P60–H62": 105, "H62–O61–In50": 43, "P60–In50–O61": 46}, "imaginary_wavenumber_per_cm": 466, "stiff_vibrations_per_cm": [1333, 3810], "bonded_neighbours_Å": {"In50": "P56 2.47, P44 2.49, P60 2.53", "P60": "H62 1.54, In50 2.53, In54 2.57, In37 2.59", "O61": "H63 0.96, In49 2.14", "H62": "P60 1.54"}, "bader_charges_e": {"In50": 0.89, "P60": -0.68, "O61": -1.2, "H62": 0.13, "sum over the atoms from the gas": -0.52}, "gap_eV": {"r²SCAN+rVV10": 1.83, "HSE06-D3(BJ)": 2.23}, "dipole_e_Å": 0.13, "other_bonds_since_the_reactants": "In49–O61 formed"}, {"state": "intermediate 1", "is": "a minimum", "energy_eV": -0.27, "lengths_Å": {"H62–P60": 1.42, "O61–In50": 4.41, "H62–O61": 2.7, "P60–In50": 2.56}, "stiff_vibrations_per_cm": [2403, 3829], "bonded_neighbours_Å": {"In50": "P56 2.46, P44 2.49, P60 2.56", "P60": "H62 1.42, In50 2.56, In54 2.56, In37 2.61", "O61": "H63 0.96, In49 2.05", "H62": "P60 1.42"}, "bader_charges_e": {"In50": 0.9, "P60": -0.17, "O61": -1.22, "H62": -0.44, "sum over the atoms from the gas": -1.11}, "gap_eV": {"r²SCAN+rVV10": 1.8, "HSE06-D3(BJ)": 2.22}, "dipole_e_Å": 0.08, "other_bonds_since_the_reactants": "In49–O61 formed"}, {"state": "saddle 2", "is": "a saddle", "energy_eV": 0.42, "lengths_Å": {"H62–P60": 1.41, "O61–In50": 2.51, "H62–O61": 2.77, "P60–In50": 2.47}, "angles_deg": {"O61–H62–P60": 98, "In50–P60–H62": 102, "H62–O61–In50": 71, "P60–In50–O61": 83}, "imaginary_wavenumber_per_cm": 58, "stiff_vibrations_per_cm": [2413, 3784], "bonded_neighbours_Å": {"In50": "P56 2.42, P60 2.47, O61 2.51", "P60": "H62 1.41, In50 2.47, In54 2.58, In37 2.64", "O61": "H63 0.96, In49 2.19, In50 2.51", "H62": "P60 1.41"}, "bader_charges_e": {"In50": 1.01, "P60": -0.12, "O61": -1.24, "H62": -0.47, "sum over the atoms from the gas": -1.16}, "gap_eV": {"r²SCAN+rVV10": 1.81, "HSE06-D3(BJ)": 2.21}, "dipole_e_Å": 0.28, "other_bonds_since_the_reactants": "In49–O61 formed, and P44–In50 parted"}, {"state": "the path's end", "is": "a minimum", "energy_eV": 0.33, "lengths_Å": {"H62–P60": 1.42, "O61–In50": 2.19, "H62–O61": 3.03, "P60–In50": 2.49}, "stiff_vibrations_per_cm": [2387, 3785], "bonded_neighbours_Å": {"In50": "O61 2.19, P56 2.43, P60 2.49", "P60": "H62 1.42, In50 2.49, In54 2.62, In37 2.64", "O61": "H63 0.96, In50 2.19, In49 2.24", "H62": "P60 1.42"}, "bader_charges_e": {"In50": 1.08, "P60": -0.14, "O61": -1.24, "H62": -0.48, "sum over the atoms from the gas": -1.16}, "gap_eV": {"r²SCAN+rVV10": 1.76, "HSE06-D3(BJ)": 2.16}, "dipole_e_Å": 0.34, "other_bonds_since_the_reactants": "In49–O61 formed, and P44–In50 parted"}]}, "structures": {"about": "Positions in Å of the reacting groups and the atoms that hold them, with the vacuum along +z. The slab is periodic in its plane, so two bonded atoms may be printed a cell apart. The minima and saddles are r²SCAN+rVV10's.", "the path's start": "In37 2.09 8.83 12.49; P44 4.16 4.39 12.48; In49 4.16 11.99 14.30; In50 4.16 6.30 14.11; In54 -0.01 6.33 14.13; P56 6.23 7.58 14.74; P60 2.10 7.58 14.74; O61 4.15 10.23 15.85; H62 3.39 9.63 15.73; H63 4.92 9.64 15.75", "saddle 1": "In37 2.12 8.87 12.34; P44 4.17 4.38 12.48; In49 3.99 11.78 14.46; In50 4.36 6.27 14.09; In54 -0.08 6.35 14.16; P56 6.32 7.61 14.79; P60 2.19 7.49 14.53; O61 3.37 10.10 15.62; H62 2.61 8.77 15.27; H63 3.83 9.95 16.45", "saddle 2": "In37 2.04 8.90 12.26; P44 4.16 4.69 12.81; In49 4.13 11.64 14.39; In50 4.29 7.33 14.61; In54 -0.32 6.08 14.03; P56 6.63 7.90 14.82; P60 1.83 7.44 14.45; O61 4.02 9.70 15.39; H62 1.52 8.49 15.34; H63 4.37 9.74 16.29", "the path's end": "In37 2.04 8.88 12.28; P44 4.15 4.65 12.80; In49 4.12 11.83 14.37; In50 4.29 7.97 14.92; In54 -0.29 6.11 14.04; P56 6.72 8.04 14.85; P60 1.86 7.51 14.53; O61 4.02 10.00 15.67; H62 1.36 8.60 15.28; H63 4.50 10.14 16.49"}, "run_times": ["search for the step's paths with the learned potential PET-MAD and D3(BJ) (63 atoms): 649 s on 16 vCPUs (AMD EPYC).", "first guesses at the step's saddles with the learned potential PET-MAD and D3(BJ) (63 atoms): 119 s on 16 vCPUs (Intel Xeon).", "searches for saddles and their ends with a learned potential, and not DFT, 3 runs (63 atoms): 3 to 26 s each on one shared H100.", "turning groups about their bonds, with no energies: 2 s on 4 vCPUs (AMD EPYC).", "relaxations with a learned potential, and not DFT, 2 runs (63 atoms): 30 to 33 s each on one shared H100.", "checks of the proposed structures with the learned potential PET-MAD and D3(BJ), 2 runs (63 atoms): 14 to 123 s each on 8 vCPUs (AMD EPYC, Intel Xeon).", "r²SCAN+rVV10 relaxation in our DFT code, with the learned potential PET-MAD choosing the steps, 6 runs (60 to 63 atoms): 52 to 174 s each on 16 vCPUs (AMD EPYC, Intel Xeon).", "r²SCAN+rVV10 single point in our DFT code, with a search for lower electronic states, 11 runs (60 to 63 atoms): 73 to 336 s each on 16 vCPUs (AMD EPYC, AMD EPYC 9755, Intel Xeon).", "r²SCAN+rVV10 relaxation of a molecule in our DFT code, with the learned potential PET-MAD choosing the steps (3 atoms): 12 s on 8 vCPUs (AMD EPYC).", "r²SCAN+rVV10 single point of a molecule in our DFT code, with a search for lower electronic states (3 atoms): 15 s on 8 vCPUs (AMD EPYC).", "r²SCAN+rVV10 search for saddles and their ends in our DFT code, with the learned potential PET-MAD choosing the steps (63 atoms): 2,152 s on 16 vCPUs (Intel Xeon).", "search for the lowest product with the learned potential PET-MAD and D3(BJ) (63 atoms): 163 s on 16 vCPUs (Intel Xeon).", "rev-vdW-DF2 single point in our DFT code, with a search for lower electronic states, 3 runs (60 to 63 atoms): 50 to 120 s each on 16 vCPUs (AMD EPYC, Intel Xeon).", "RPBE single point in our DFT code, with a search for lower electronic states, 3 runs (60 to 63 atoms): 59 to 171 s each on 16 vCPUs (AMD EPYC, Intel Xeon).", "HSE06-D3(BJ) single point in our DFT code, with a search for lower electronic states, 3 runs (60 to 63 atoms): 19 to 32 s each on one H100.", "ωB97M-V single point in our DFT code, with a search for lower electronic states, 3 runs (60 to 63 atoms): 54 to 63 s each on one H100.", "rev-vdW-DF2 single point of a molecule in our DFT code, with a search for lower electronic states (3 atoms): 11 s on 8 vCPUs (AMD EPYC).", "RPBE single point of a molecule in our DFT code, with a search for lower electronic states (3 atoms): 6 s on 8 vCPUs (AMD EPYC).", "HSE06-D3(BJ) single point of a molecule in our DFT code, with a search for lower electronic states (3 atoms): 12 s on 8 vCPUs (AMD EPYC).", "ωB97M-V single point of a molecule in our DFT code, with a search for lower electronic states (3 atoms): 34 s on 8 vCPUs (AMD EPYC).", "rev-vdW-DF2 single points on 4 structures in our DFT code, with a search for lower electronic states (63 atoms): 320 s on 16 vCPUs (Intel Xeon).", "RPBE single points on 4 structures in our DFT code, with a search for lower electronic states (63 atoms): 550 s on 16 vCPUs (Intel Xeon).", "HSE06-D3(BJ) single points on 4 structures in our DFT code, with a search for lower electronic states (63 atoms): 80 s on one H100.", "ωB97M-V single points on 4 structures in our DFT code, with a search for lower electronic states (63 atoms): 238 s on one H100.", "r²SCAN+rVV10 force constants by finite differences in our DFT code, 6 runs (60 to 63 atoms): 483 to 1,970 s each on 16 vCPUs (AMD EPYC, Intel Xeon).", "r²SCAN+rVV10 force constants by finite differences in our DFT code (3 atoms): 35 s on 8 vCPUs (AMD EPYC)."]}